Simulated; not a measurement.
{"formula": "TeSe2", "space_group": "C2", "property": "electric field gradients and quadrupole couplings", "method": {"name": "r²SCAN+rVV10", "program": "dft", "known_error": "In our tests on 74 crystals, 83 quadrupole couplings of various elements lay typically 10% from the measured ones, and within 25% four times in five, though small ones can be far off."}, "notes": ["The gradients are for atoms at rest. Vzz is the tensor's principal value of largest size.", "Spin–orbit coupling is left out, which can move the gradients at and beside Te. In our tests it moved some heavy elements' by next to nothing, and Bi's in Bi₂Se₃ by over half.", "The remaining notes are on the crystal's structure and ground state.", "Without spin–orbit coupling, a narrow gap in r²SCAN+rVV10 of a compound of Sb, Te, Hg or Tl can be too wide as well as too narrow."], "values": {"sites": {"Te": {"Vzz_1e21_V_per_m2": -83.3, "asymmetry": 0.24}, "Se": {"Vzz_1e21_V_per_m2": -44.9, "asymmetry": 0.5, "Vzz_axis": "at 88° to its shortest bond (to Se)"}}}, "structure": {"cell": {"a": 7.601, "b": 4.257, "c": 5.345, "beta": 91.11}, "sites": [["Te", "2a", 0, 0, 0], ["Se", "4c", 0.1157, 0.6172, 0.6599]], "relaxed_in": "r²SCAN+rVV10", "starting_structure": "a calculated one from the Alexandria database"}, "ground_state": {"method": "r²SCAN+rVV10", "program": "dft", "energy_above_hull_meV_per_atom": 0, "magnetic_order": "none"}, "notes_on_the_results": {"notes": ["By Löwdin's projections, Se's p orbital along the axis of Vzz holds 1.76 electrons, and the two across it 1.20 each on average. These counts move charge from anions to cations, so they compare only between sites with like neighbours, and to about 0.03 electron. In our tests such counts followed large changes of a gradient, but not always those of about 10%.", "The remaining notes are on the crystal's structure and ground state.", "The crystal's relaxation began in space group P1 with 6 atoms in the primitive cell, and ended within 0.03 Å of the higher symmetry of space group C2."]}, "run_times": {"this_property": ["r²SCAN+rVV10 single point with electric field gradients (3 atoms, 480 k-points): 11 s on 4 vCPUs (AMD EPYC).", "r²SCAN+rVV10 single point (3 atoms, 480 k-points): 21 s on 4 vCPUs (AMD EPYC).", "Together these used 2.1 vCPU-minutes."]}}